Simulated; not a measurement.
{"film": "amorphous La₂O₃", "guest": "Au", "charge": "+1", "method": "Plane-wave PAW DFT in our DFT code, at Γ, in fixed periodic cells with one added atom of the guest. Many starts were proposed by a learned potential, and r²SCAN found every structure here, with a cutoff of 330 eV, coarse grids and a held total spin. Energies are single points at those structures, with a free spin and the program's search for lower electronic states, in r²SCAN, r²SCAN+rVV10 and PBEsol at 570 eV, and in HSE06 and DD-PBE0 at 510 eV. (The cutoffs are smooth, and the program's warnings quote their upper ends, 10% higher.) Another method may prefer another site, spin or path than r²SCAN's. DD-PBE0 is PBE0 with 1/ε∞ of exact exchange, here 0.24. A full shell with a wide gap was tested for a magnetic state only in r²SCAN. There is no spin–orbit coupling, and no thermal or zero-point term. A cell's highest filled and lowest empty Kohn–Sham levels are given where they lie at the guest, shifted for its images, which can put them outside the gap.", "cells": "The film is modelled by 6 periodic cells, with no surface, which were chosen from 9 for a low energy and a wide gap. First the learned potential PET-MAD-S 1.6 quenched them from the melt at a median rate of about 400 K/ps, with springs to keep hot anions from pairing. r²SCAN, in an earlier build of our DFT code, then aged each by keeping whichever of over 100 local disturbances lowered it, and r²SCAN+rVV10 relaxed it to zero stress. This record uses 3 of them.", "check_against_measurements": "This film and charge haven't been checked. In the method's main check, which it missed, singly charged ions' barriers in SiO₂ and As₂Se₃ were about a quarter too low. Six looser comparisons were from 56% too low to 31% too high, and four disputed or doubtful measurements were missed by factors of 2 to 9.", "known_errors": "Cells' barriers scatter by a median 21% of their mean. A missed chain leaves a barrier too high, and a missed site too low. Searched twice as hard from another seed, 11 barriers under 2.8 eV moved by a mean of 7% (37% at worst). Higher ones are usually too high: 11 moved by a mean of 12% (39% at worst), mostly downwards. The RPA, at r²SCAN's structures, differed from 113 full shells' barriers by a mean of 4%, and VASP's r²SCAN from 14 barriers by 1%. In cells four times as large, 9 barriers at charge +1 moved by a mean of 1.4%, and 3 other saddles weren't found again. Real films have rarer and deeper traps, and other defects, than a few small cells do.", "film_alone": {"atoms_in_a_cell": {"La": 42, "O": 63}, "density_g_per_cm3": 6.22, "r²SCAN_permittivity_at_Γ_as_a_median_of_three_cells": {"static": 26.45, "optical": 4.24}, "gap_at_Γ_eV": {"r²SCAN": 3.78, "r²SCAN+rVV10": 3.69, "PBEsol": 3.3, "HSE06": 4.79, "DD-PBE0": 5.44}}, "definitions": "A cell's barrier is the highest top on the lowest chain of hops found that takes the guest from its lowest site to a site at least 10 Å away, and counts from the lowest site. The search, in r²SCAN, pulled the guest from the low sites in many directions, ran elastic bands between some of them, converged the saddles that mattered, and relaxed to both sides of each. The other methods were run only at the first site and r²SCAN's one or two highest tops, so they can miss their own highest. It's that atom's own barrier, with no field and no other defect. The charge is the whole cell's, and the barrier has no correction for its images. The film's strain energy is that of its atoms as they stand, with the guest taken away, over the untouched film. Its lasting change compares the last site with the first, each emptied and relaxed. Two of the film's atoms count as bonded up to 0.33 Å over their covalent radii's sum, unless both are Si, Ge, B or P and they share two or more N, O or C neighbours. A bond is listed as broken or made only if their distance also changes by over 0.5 Å, and a metal's contacts with metals, Si or Ge aren't listed.", "this_charge's_mean_energy_over_the_stablest_at_mid-gap_eV": {"r²SCAN": 0.12, "HSE06": 0.0}, "mean_barrier_eV": {"r²SCAN": 2.82, "r²SCAN+rVV10": 2.81, "PBEsol": 2.58, "HSE06": 2.85, "DD-PBE0": 2.85}, "methods_spread_percent_of_r²SCAN's": 10, "methods_agree_on_the_cells'_order": true, "rates": {"about": "log₁₀ of the rate a second of such a move, from each method's mean barrier, with an assumed prefactor of 10¹³ a second, no field, and the film and the charge unchanged. An error of 0.2 eV is 1.5 powers of ten at 400 °C.", "100 °C": {"r²SCAN": -25.1, "r²SCAN+rVV10": -25.0, "PBEsol": -21.8, "HSE06": -25.5, "DD-PBE0": -25.5, "r²SCAN's_slowest_and_fastest_cells": [-33.4, -18.8]}, "400 °C": {"r²SCAN": -8.1, "r²SCAN+rVV10": -8.0, "PBEsol": -6.3, "HSE06": -8.3, "DD-PBE0": -8.3, "r²SCAN's_slowest_and_fastest_cells": [-12.7, -4.6]}}, "by_cell": {"cell 1": {"search": "4 paths that a learned potential proposed, 138 pulls and 8 bands met 111 sites and 20 converged saddles, in 9,360 force calls, of which the last 4,925 gained little or nothing.", "barrier_eV": {"r²SCAN": 3.44, "r²SCAN+rVV10": 3.44, "PBEsol": 3.1, "HSE06": 3.4, "DD-PBE0": 3.41}, "r²SCAN": {"lowest_site": {"film's_bonds_changed": "none", "neighbours_Å": "O 1.95, O 1.99, La 3.22, La 3.68", "guest's_Bader_charge_e": 0.22, "cell's_moment_μB": 0, "film's_strain_energy_eV": 0.8, "atoms_within_3.6_Å_of_the_guest_xyz": "O 1.75 -0.83 0.21; O -1.80 0.85 0.09; La -1.92 -2.48 0.75; La 2.43 0.69 2.13; La -2.03 1.17 2.40; O 0.21 0.52 3.34; La -1.23 3.12 -0.84; O -1.46 -1.20 -2.96"}, "highest_top": {"distance_from_the_lowest_site_Å": 9.8, "film's_bonds_changed_since_then": {"broken": {"La–O": 4}, "made": {"La–O": 3}}, "neighbours_Å": "O 2.06, O 2.30, O 2.34, La 2.80, La 2.90", "guest's_Bader_charge_e": 0.27, "cell's_moment_μB": 0, "highest_filled_level": {"over_the_film's_valence_edge_eV": 0.06, "share_on_the_guest": 0.26}, "lowest_empty_level": {"over_the_film's_valence_edge_eV": 2.69, "share_on_the_guest": 0.37}, "film's_strain_energy_eV": 2.21, "atoms_within_3.6_Å_of_the_guest_xyz": "O -0.35 1.63 1.21; O -0.84 -0.40 -2.10; O -0.92 -2.02 0.73; La -2.71 -0.57 -0.44; La 1.66 -0.16 -2.38; La 0.75 0.53 2.98; O 2.31 -1.01 2.02; La 1.11 3.07 0.09; O 2.66 1.84 -1.06; O 1.55 -2.48 -1.84"}, "hops": [{"top_eV": 2.9, "neighbours_at_the_top_Å": "O 2.09, O 2.17, O 2.58, La 2.80, La 2.88", "next_site_eV": 1.31, "neighbours_there_Å": "O 2.03, O 2.06, La 2.97, La 3.14, La 3.18", "guest_moves_Å": 5.1, "film's_largest_move_Å": 0.4, "lesser_sites_passed": 3}, {"top_eV": 2.61, "neighbours_at_the_top_Å": "O 2.13, O 2.13, O 2.41, La 2.93, La 3.64", "next_site_eV": 1.56, "neighbours_there_Å": "O 1.94, O 2.01, La 3.02", "guest_moves_Å": 2.7, "film's_largest_move_Å": 1.7, "lesser_sites_passed": 3}, {"top_eV": 2.3, "neighbours_at_the_top_Å": "O 2.06, O 2.28, La 3.02", "next_site_eV": 1.22, "neighbours_there_Å": "O 2.04, O 2.05, La 3.17", "guest_moves_Å": 1.7, "film's_largest_move_Å": 1.1}, {"top_eV": 3.13, "neighbours_at_the_top_Å": "O 2.02, O 2.44, La 2.85, La 2.95", "next_site_eV": 1.75, "neighbours_there_Å": "O 2.02, O 2.05, La 2.94, La 3.10", "guest_moves_Å": 3.4, "film's_largest_move_Å": 0.8, "lesser_sites_passed": 2}, {"top_eV": 3.32, "neighbours_at_the_top_Å": "O 2.02, O 2.30, O 2.50, La 2.79, La 2.95", "next_site_eV": 2.01, "neighbours_there_Å": "O 1.98, O 2.02, La 2.96, La 3.08", "guest_moves_Å": 3.0, "film's_largest_move_Å": 0.8, "lesser_sites_passed": 2}, {"top_eV": 3.44, "neighbours_at_the_top_Å": "O 2.06, O 2.30, O 2.34, La 2.80, La 2.90", "next_site_eV": 2.09, "neighbours_there_Å": "O 1.96, O 2.01, La 2.91, La 2.91, La 3.38", "guest_moves_Å": 3.5, "film's_largest_move_Å": 1.1, "lesser_sites_passed": 1}], "film's_bonds_changed_at_the_end": {"broken": {"La–O": 5}, "made": {"La–O": 4}}, "lasting_change_in_the_film_eV": 0.0}}, "cell 2": {"search": "8 paths that a learned potential proposed, 160 pulls and 7 bands met 174 sites and 60 converged saddles, in 13,233 force calls, of which the last 4,304 gained little or nothing.", "barrier_eV": {"r²SCAN+rVV10": 2.63, "PBEsol": 2.56, "HSE06": 2.77, "DD-PBE0": 2.76}, "r²SCAN": {"lowest_site": {"film's_bonds_changed": {"broken": {"La–O": 45}, "made": {"La–O": 39}}, "neighbours_Å": "O 2.03, O 2.03, O 2.57", "guest's_Bader_charge_e": 0.22, "cell's_moment_μB": 0, "highest_filled_level": {"over_the_film's_valence_edge_eV": -0.1, "share_on_the_guest": 0.24}, "film's_strain_energy_eV": -1.3, "atoms_within_3.6_Å_of_the_guest_xyz": "O 0.94 -0.80 -1.61; O -1.01 0.82 1.56; O 1.37 -1.58 1.50; La -2.64 1.47 -0.19; O -2.30 -0.08 -2.06; La -0.25 0.93 -2.98; La -0.45 -1.22 2.88; La 2.87 0.76 -1.10; La 1.26 -3.05 -0.25; O -1.19 2.64 -1.61; O 2.74 1.67 1.12; La 0.88 2.17 2.53"}, "highest_top": {"distance_from_the_lowest_site_Å": 8.9, "film's_bonds_changed_since_then": {"broken": {"La–O": 4}, "made": {"La–O": 7}}, "neighbours_Å": "O 2.06, O 2.45, O 2.56, La 2.77, La 2.92, La 3.05", "guest's_Bader_charge_e": 0.26, "cell's_moment_μB": 0, "highest_filled_level": {"over_the_film's_valence_edge_eV": 0.01, "share_on_the_guest": 0.26}, "lowest_empty_level": {"over_the_film's_valence_edge_eV": 2.74, "share_on_the_guest": 0.34}, "film's_strain_energy_eV": -0.35, "atoms_within_3.6_Å_of_the_guest_xyz": "O -1.73 0.17 -1.10; O 2.18 0.90 -0.69; O 1.60 0.09 2.00; La 0.34 2.24 1.59; O -1.27 0.60 2.47; O 1.28 -2.22 -1.38; La 0.01 -0.90 -2.78; La 2.70 -1.38 0.32; La -3.02 -0.21 1.16; O 0.87 -2.82 1.48; O -2.42 -2.27 0.36; La -0.04 -1.44 3.11; O -0.81 3.36 -0.10"}, "hops": [{"top_eV": 0.97, "neighbours_at_the_top_Å": "O 2.29, O 2.36, O 2.37, O 2.38, La 2.95", "next_site_eV": 0.33, "neighbours_there_Å": "O 2.04, O 2.05, O 2.52", "guest_moves_Å": 0.9, "film's_largest_move_Å": 0.9}, {"top_eV": 1.21, "neighbours_at_the_top_Å": "O 2.14, O 2.43, O 2.44, La 3.01, La 3.02, La 3.08", "next_site_eV": 0.48, "neighbours_there_Å": "O 2.03, O 2.05, La 2.98, La 3.01, La 3.32", "guest_moves_Å": 1.5, "film's_largest_move_Å": 0.6}, {"top_eV": 2.28, "top_is": "the highest point of a pull or a band, as no saddle converged", "neighbours_at_the_top_Å": "O 2.08, O 2.15, O 2.25, La 2.76, La 2.83", "next_site_eV": 0.42, "neighbours_there_Å": "O 2.03, O 2.07, La 3.03", "guest_moves_Å": 3.4, "film's_largest_move_Å": 0.9}, {"top_eV": 1.51, "neighbours_at_the_top_Å": "O 2.09, O 2.20, O 2.46, La 3.04", "next_site_eV": 0.64, "neighbours_there_Å": "O 1.98, O 1.98, La 2.98", "guest_moves_Å": 2.3, "film's_largest_move_Å": 1.2, "lesser_sites_passed": 1}, {"top_eV": 2.17, "neighbours_at_the_top_Å": "O 2.08, O 2.14, O 2.40, La 2.90, La 2.98, La 3.03, La 3.40", "next_site_eV": 1.31, "neighbours_there_Å": "O 2.01, O 2.02, La 2.81, La 2.87", "guest_moves_Å": 3.4, "film's_largest_move_Å": 1.3, "lesser_sites_passed": 4}, {"neighbours_at_the_top_Å": "O 2.06, O 2.45, O 2.56, La 2.77, La 2.92, La 3.05", "next_site_eV": 1.55, "neighbours_there_Å": "O 2.04, O 2.06, O 2.60, La 2.91, La 2.94, La 3.02, La 3.04", "guest_moves_Å": 2.6, "film's_largest_move_Å": 0.9, "lesser_sites_passed": 1}], "film's_bonds_changed_at_the_end": {"broken": {"La–O": 1}, "made": {"La–O": 2}}, "lasting_change_in_the_film_eV": 0.0}}, "cell 3": {"search": "4 paths that a learned potential proposed, 145 pulls and 16 bands met 114 sites and 16 converged saddles, in 7,875 force calls, of which the last 3,666 gained little or nothing.", "barrier_eV": {"r²SCAN": 2.36, "r²SCAN+rVV10": 2.34, "PBEsol": 2.07, "HSE06": 2.38, "DD-PBE0": 2.38}, "r²SCAN": {"lowest_site": {"film's_bonds_changed": {"broken": {"La–O": 3}, "made": {"La–O": 4}}, "neighbours_Å": "O 1.99, O 2.03, La 3.56", "guest's_Bader_charge_e": 0.25, "cell's_moment_μB": 0, "film's_strain_energy_eV": 1.37, "atoms_within_3.6_Å_of_the_guest_xyz": "O -1.02 -1.64 0.47; O 1.03 1.72 -0.31; La 2.12 0.61 -2.18; O 1.77 0.11 2.58; O -1.73 1.68 2.12; La -1.54 -0.83 2.74; O -2.41 2.09 -0.95; La -0.78 3.20 0.51; La 3.01 -1.49 1.20"}, "highest_top": {"distance_from_the_lowest_site_Å": 2.7, "film's_bonds_changed_since_then": {"broken": {"La–O": 3}, "made": {"La–O": 4}}, "neighbours_Å": "O 2.00, O 2.30, O 2.47, La 2.82", "guest's_Bader_charge_e": 0.22, "cell's_moment_μB": 0, "highest_filled_level": {"over_the_film's_valence_edge_eV": 0.17, "share_on_the_guest": 0.31}, "lowest_empty_level": {"over_the_film's_valence_edge_eV": 3.18, "share_on_the_guest": 0.26}, "film's_strain_energy_eV": 2.0, "atoms_within_3.6_Å_of_the_guest_xyz": "O 1.39 1.44 0.14; O -1.83 -0.49 -1.29; O -0.95 -1.86 1.31; La -2.68 0.67 0.55; La 2.71 -0.34 -1.39; La -0.95 -2.64 -1.28; O 1.55 -2.42 -1.44; O -1.63 1.53 2.51; O 3.07 -1.30 0.84; La 1.30 -2.85 1.51; La 2.73 0.73 2.04"}, "hops": [{"top_eV": 2.36, "neighbours_at_the_top_Å": "O 2.00, O 2.30, O 2.47, La 2.82", "next_site_eV": 1.14, "neighbours_there_Å": "O 2.01, O 2.01, La 2.92", "guest_moves_Å": 3.6, "film's_largest_move_Å": 1.1, "lesser_sites_passed": 2}, {"top_eV": 1.79, "neighbours_at_the_top_Å": "O 2.04, O 2.29, O 2.50, La 2.88", "next_site_eV": -0.03, "neighbours_there_Å": "O 2.00, O 2.01", "guest_moves_Å": 3.4, "film's_largest_move_Å": 1.8, "lesser_sites_passed": 5}, {"top_eV": 1.73, "neighbours_at_the_top_Å": "O 2.12, O 2.23", "next_site_eV": 0.91, "neighbours_there_Å": "O 2.04, O 2.04", "guest_moves_Å": 1.8, "film's_largest_move_Å": 1.7, "lesser_sites_passed": 1}, {"top_eV": 1.83, "neighbours_at_the_top_Å": "O 2.10, O 2.43, O 2.50, O 2.61, La 2.99, La 3.10", "next_site_eV": 0.57, "neighbours_there_Å": "O 2.02, O 2.03, La 3.24", "guest_moves_Å": 1.6, "film's_largest_move_Å": 1.7}, {"top_eV": 1.79, "neighbours_at_the_top_Å": "O 2.13, O 2.39, O 2.45, La 2.95, La 3.19", "next_site_eV": 0.9, "neighbours_there_Å": "O 2.05, O 2.06, La 3.15", "guest_moves_Å": 1.9, "film's_largest_move_Å": 1.7}, {"top_eV": 2.14, "neighbours_at_the_top_Å": "O 2.08, O 2.17, O 2.39, La 2.91, La 2.93, La 3.52", "next_site_eV": 1.63, "neighbours_there_Å": "O 2.04, O 2.04, La 2.84, La 3.37", "guest_moves_Å": 2.3, "film's_largest_move_Å": 1.0, "lesser_sites_passed": 1}], "film's_bonds_changed_at_the_end": {"broken": {"La–O": 5}, "made": {"La–O": 3}}, "lasting_change_in_the_film_eV": -0.44}}}, "run_times": ["further relaxations at one charge, in r²SCAN at the searches' cutoff, in our DFT code, 3 runs (106 atoms): 105 to 143 s each on one H100.", "a stretch of the search for hops, in r²SCAN at the searches' cutoff, in our DFT code, 6 runs (106 atoms): 376 to 764 s each on one H100.", "searches for saddles and their ends with a learned potential, and not DFT, 6 runs (106 atoms): 603 to 760 s each on one shared H100.", "saddles from proposed paths, in r²SCAN at the searches' cutoff, in our DFT code, 3 runs (106 atoms): 131 to 482 s each on one H100.", "single points in r²SCAN, with the search for lower states, in our DFT code, 11 runs (105 to 106 atoms): 159 to 1,013 s each on 8 vCPUs (AMD EPYC 9755).", "single points in r²SCAN, then r²SCAN+rVV10, then PBEsol, with the search for lower states, in our DFT code, 7 runs (106 atoms): 202 to 295 s each on 8 vCPUs (AMD EPYC 9755).", "single points in HSE06, then DD-PBE0, with the search for lower states, in our DFT code, 7 runs (106 atoms): 17 to 27 s each on one H100.", "relaxations of the film with the guest taken out, in r²SCAN at the searches' cutoff, in our DFT code, 3 runs (105 atoms): 648 to 1,020 s each on 4 vCPUs (AMD EPYC 9755).", "bands that could complete a lower chain, in r²SCAN at the searches' cutoff, in our DFT code, 2 runs (106 atoms): 34 to 97 s each on one H100."]}